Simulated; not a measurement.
{"material": "amorphous Al₀.₇Sc₀.₃O₁.₅ on monolayer MoTe₂", "family": "amorphous insulators on monolayer channels", "design": {"channel": "MoTe2", "host": "Al", "guest": "Sc", "share": 0.3, "nitrogen": 0}, "what": "one periodic stack of amorphous Al₀.₇Sc₀.₃O₁.₅ and monolayer MoTe₂, with two interfaces", "formula": "Al45Mo12Sc19H8O100Te24", "method": "A stack is periodic, with one perfect trigonal prismatic sheet of 12 formula units between the two faces of a film of the insulator. The film was melted and quenched alone by the learned potential PET-MAD, with every mass set to 25 u, and four hydrogens on each face, which extra anions balance (two H₂O in an oxide). Restraints kept it within 21 Å, the anions apart, and each hydrogen on an anion near its face. That potential, with D3's dispersion, laid the sheet on the film and set the stack's height. Then r²SCAN+rVV10 relaxed its atoms for up to about eight steps at Γ, and r²SCAN at one other k-point lined up the sheet and the film's middle by the potentials at their atoms. The insulator's edges are medians over 6 cells of the glass alone, which PET-MAD quenched and r²SCAN relaxed. They are from PBE0 with 1/ε∞ of exact exchange, in one snapshot of PET-MAD's zero-point and 300 K vibrations. The sheet is cut from the 2H crystal, as r²SCAN+rVV10 relaxes that. Its edges are the free sheet's in HSE06, each moved as spin–orbit coupling moves r²SCAN's. The code is our DFT code, but for the crystal, the spin–orbit shifts and the glass's ε∞, which are VASP's.", "check_against_measurements": {"summary": "This method failed its check, against 20 barriers for holes by photoemission on MoS₂ and WS₂ of one or more layers. A change of insulator was 1.31 eV off (root mean square), where 0.5 was allowed and predicting no change gives 1.28. The values were 1.0 eV off, and the worst, one each of TiO₂ and ZnO, 2.5 eV. Three changes of channel on silica were 0.95 eV off, against 0.57. Six conduction edges by internal photoemission were from 0.4 eV too low to 1.4 eV too high. These figures are from before hydrogen was tethered to the anions in the melt. The channel's gap, which the barrier for electrons subtracts, is unchecked, as are the density, the permittivity and the bonds.", "properties": {}}, "caveats": ["The barriers rest on the dipoles of the film's faces, which the potential and the assumed amount of hydrogen set, and the standard errors leave that out. The potential feels no long-range field, and nothing keeps a film unpolarised. So a stack's barriers are for the film's middle, between faces whose own can differ by 2 eV. An insulator that is grown on a sheet may meet it quite differently, and its screening of the sheet's gap isn't included.", "A stack has a gap if r²SCAN gives it over 0.3 eV at its one k-point. The others are averaged in, and the mean is unsound if they are the majority.", "By our own rule, a cell is partly crystallised if its cations' strongest Bragg peak is over half a perfect crystal's. Glassy ones have 0.15 to 0.4 of it, and some lie between.", "The hybrid's gaps of these glasses can miss those of real films by about 2 eV either way. Silica's is 9.9 eV against a measured 8.9 (Afanas'ev and Stesmans, 2000).", "The quick quench leaves defects in some films, such as molecules of water, or silicon with under four anions."], "this_stack": {"electron_barrier_ev": 2.104, "hole_barrier_ev": 3.303, "r2scan_gap_at_one_k_point_ev": 1.518}, "mean_of_all_stacks": {"electron_barrier_ev": 1.855, "hole_barrier_ev": 3.55, "percent_with_a_gap": 100.0}, "partly_crystallised": false, "strongest_bragg_peak_of_the_cations": 0.171, "closest_pair_across_without_hydrogen": {"atoms": "Te–O", "angstrom": 3.04}, "hydrogens_on_no_anion": 0, "quench_ps": 15.0, "structure_from_learned_potential": {"lattice_angstrom": [[12.271, 0.0, 0.0], [-6.135, 10.627, 0.0], [0.0, 0.0, 24.567]], "sites_fractional": [["Mo", 0.1481, 0.6389, 0.0819], ["Te", 0.8147, 0.3066, 0.0084], ["Te", 0.8184, 0.3104, 0.1538], ["Mo", 0.3165, 0.9737, 0.0822], ["Te", 0.9829, 0.6402, 0.0077], ["Te", 0.9796, 0.6388, 0.1536], ["Mo", 0.1497, 0.1413, 0.0806], ["Te", 0.8135, 0.8057, 0.0085], ["Te", 0.8169, 0.8087, 0.1547], ["Mo", 0.3153, 0.4745, 0.0831], ["Te", 0.9829, 0.1413, 0.0077], ["Te", 0.984, 0.1419, 0.1535], ["Mo", 0.4829, 0.8061, 0.0833], ["Te", 0.1507, 0.4751, 0.0081], ["Te", 0.1475, 0.4734, 0.1557], ["Mo", 0.48, 0.3057, 0.0838], ["Te", 0.1504, 0.9727, 0.008], ["Te", 0.1484, 0.9739, 0.1533], ["Mo", 0.6471, 0.6421, 0.0836], ["Te", 0.3171, 0.309, 0.0092], ["Te", 0.313, 0.3059, 0.156], ["Mo", 0.8169, 0.9749, 0.081], ["Te", 0.4811, 0.6408, 0.0095], ["Te", 0.4808, 0.6399, 0.1573], ["Mo", 0.6487, 0.1409, 0.0823], ["Te", 0.3176, 0.8064, 0.0103], ["Te", 0.3141, 0.8057, 0.1549], ["Mo", 0.8152, 0.4741, 0.0811], ["Te", 0.4821, 0.1407, 0.0095], ["Te", 0.4812, 0.1395, 0.1565], ["Mo", 0.9816, 0.8066, 0.0809], ["Te", 0.6436, 0.4733, 0.012], ["Te", 0.6495, 0.4745, 0.1556], ["Mo", 0.9839, 0.3088, 0.0809], ["Te", 0.6477, 0.9735, 0.0092], ["Te", 0.6512, 0.974, 0.1549], ["O", 0.6995, 0.9354, 0.4548], ["Al", 0.1096, 0.5476, 0.3692], ["Al", 0.5064, 0.3616, 0.7064], ["Sc", 0.6837, 0.6388, 0.6314], ["O", 0.1522, 0.7214, 0.7968], ["O", 0.9342, 0.7422, 0.3384], ["O", 0.8483, 0.8965, 0.3764], ["Al", 0.9296, 0.0183, 0.3222], ["O", 0.0999, 0.9536, 0.5496], ["O", 0.2973, 0.1673, 0.3078], ["O", 0.8899, 0.2184, 0.4665], ["O", 0.2952, 0.7771, 0.57], ["Sc", 0.771, 0.4556, 0.5697], ["O", 0.3977, 0.4077, 0.4862], ["O", 0.5166, 0.1074, 0.7496], ["Al", 0.8183, 0.2342, 0.6109], ["O", 0.1026, 0.9878, 0.4253], ["O", 0.7133, 0.9724, 0.8383], ["O", 0.0491, 0.8417, 0.8363], ["O", 0.5573, 0.4931, 0.8243], ["Al", 0.15, 0.7243, 0.7184], ["O", 0.547, 0.9149, 0.6803], ["Al", 0.6982, 0.4338, 0.4353], ["O", 0.8313, 0.5949, 0.6217], ["Al", 0.9029, 0.3177, 0.4093], ["O", 0.7471, 0.9513, 0.3054], ["Sc", 0.3738, 0.0395, 0.3182], ["O", 0.7794, 0.699, 0.6984], ["O", 0.8762, 0.3639, 0.5667], ["Al", 0.4151, 0.9496, 0.7626], ["Al", 0.0402, 0.447, 0.5527], ["Sc", 0.0104, 0.0338, 0.6824], ["O", 0.7365, 0.4682, 0.3028], ["O", 0.78, 0.75, 0.4554], ["Al", 0.0593, 0.8524, 0.2997], ["O", 0.6275, 0.5421, 0.5496], ["Al", 0.8846, 0.5753, 0.3329], ["Sc", 0.4137, 0.5642, 0.336], ["Al", 0.9386, 0.717, 0.6667], ["Al", 0.8532, 0.0136, 0.8098], ["O", 0.7955, 0.1057, 0.5671], ["Sc", 0.7208, 0.095, 0.492], ["O", 0.6374, 0.3879, 0.7442], ["O", 0.5168, 0.4807, 0.6622], ["O", 0.478, 0.4474, 0.283], ["O", 0.2798, 0.6031, 0.348], ["O", 0.1276, 0.5305, 0.6102], ["Al", 0.6905, 0.6899, 0.5168], ["Al", 0.4301, 0.3584, 0.4229], ["Al", 0.333, 0.3224, 0.3036], ["Sc", 0.6943, 0.2814, 0.3338], ["O", 0.8112, 0.0201, 0.6854], ["O", 0.2542, 0.8353, 0.8988], ["Sc", 0.4447, 0.7013, 0.5762], ["O", 0.3483, 0.5072, 0.5745], ["O", 0.3578, 0.3067, 0.5809], ["Sc", 0.3611, 0.7914, 0.3759], ["O", 0.7531, 0.3345, 0.41], ["Sc", 0.4966, 0.7439, 0.7124], ["O", 0.1129, 0.7862, 0.2529], ["O", 0.1232, 0.0521, 0.7556], ["O", 0.0057, 0.0851, 0.8473], ["Al", 0.5775, 0.8342, 0.8258], ["O", 0.4701, 0.8461, 0.7822], ["O", 0.1829, 0.7172, 0.3952], ["O", 0.6867, 0.1571, 0.2676], ["O", 0.5847, 0.4509, 0.3895], ["O", 0.9758, 0.3292, 0.8419], ["Sc", 0.4562, 0.1325, 0.4366], ["O", 0.5215, 0.1835, 0.3527], ["O", 0.6294, 0.743, 0.7756], ["Al", 0.6187, 0.5077, 0.3207], ["O", 0.9857, 0.0671, 0.6015], ["Al", 0.043, 0.2409, 0.8182], ["O", 0.4002, 0.8885, 0.2974], ["O", 0.1995, 0.092, 0.6592], ["O", 0.2577, 0.4167, 0.6766], ["O", 0.456, 0.2198, 0.6717], ["Sc", 0.2988, 0.109, 0.7299], ["Al", 0.5366, 0.1893, 0.6204], ["Al", 0.2143, 0.5369, 0.6673], ["O", 0.7944, 0.7915, 0.5673], ["O", 0.5608, 0.0892, 0.4867], ["O", 0.178, 0.3656, 0.7923], ["O", 0.6447, 0.6632, 0.3209], ["Al", 0.2033, 0.8583, 0.8371], ["O", 0.8033, 0.5062, 0.4938], ["O", 0.1571, 0.5782, 0.7241], ["Al", 0.1388, 0.676, 0.5878], ["O", 0.9701, 0.8709, 0.6482], ["Sc", 0.1878, 0.876, 0.4245], ["O", 0.5388, 0.7577, 0.3809], ["O", 0.9417, 0.0044, 0.4943], ["Sc", 0.9848, 0.1702, 0.5354], ["Sc", 0.3973, 0.8862, 0.6379], ["O", 0.0076, 0.5534, 0.3188], ["Al", 0.0359, 0.9691, 0.8115], ["Al", 0.8593, 0.3543, 0.8142], ["O", 0.591, 0.7423, 0.6342], ["O", 0.2146, 0.3517, 0.2834], ["O", 0.0474, 0.5925, 0.5302], ["Al", 0.7837, 0.11, 0.3005], ["O", 0.7969, 0.1958, 0.3581], ["O", 0.7929, 0.2525, 0.754], ["O", 0.0007, 0.4866, 0.4306], ["O", 0.3059, 0.986, 0.7974], ["Sc", 0.4113, 0.9306, 0.5185], ["O", 0.5334, 0.8982, 0.5712], ["O", 0.4037, 0.0432, 0.5964], ["O", 0.7054, 0.3302, 0.8272], ["O", 0.5446, 0.3252, 0.4706], ["O", 0.1827, 0.9505, 0.3422], ["O", 0.6707, 0.1848, 0.6375], ["Al", 0.952, 0.9134, 0.5808], ["O", 0.0096, 0.7458, 0.4539], ["O", 0.9999, 0.7167, 0.7312], ["Al", 0.6856, 0.8112, 0.3441], ["Al", 0.6842, 0.4702, 0.8133], ["O", 0.5016, 0.6969, 0.8641], ["O", 0.3622, 0.3026, 0.7432], ["O", 0.742, 0.5057, 0.8903], ["O", 0.8082, 0.6338, 0.8022], ["Al", 0.5099, 0.5998, 0.8144], ["Al", 0.549, 0.7961, 0.4528], ["Al", 0.8893, 0.7341, 0.4102], ["Al", 0.5059, 0.381, 0.5334], ["Al", 0.2983, 0.4033, 0.7467], ["Al", 0.2651, 0.3606, 0.5293], ["O", 0.3296, 0.1914, 0.4144], ["O", 0.3021, 0.8683, 0.708], ["Al", 0.0796, 0.2752, 0.3227], ["O", 0.5574, 0.7073, 0.5066], ["O", 0.9514, 0.5192, 0.8123], ["O", 0.989, 0.9443, 0.2754], ["O", 0.8796, 0.8937, 0.7838], ["Al", 0.9635, 0.5858, 0.4685], ["Al", 0.6465, 0.2487, 0.7616], ["Sc", 0.6813, 0.9429, 0.6265], ["Al", 0.8549, 0.1728, 0.7131], ["Al", 0.3719, 0.4264, 0.6282], ["O", 0.9415, 0.156, 0.286], ["O", 0.113, 0.3603, 0.5333], ["O", 0.3732, 0.9649, 0.3908], ["Al", 0.8293, 0.9145, 0.4471], ["O", 0.3525, 0.4028, 0.3722], ["O", 0.0462, 0.3686, 0.3652], ["Al", 0.7712, 0.7365, 0.765], ["O", 0.8261, 0.5709, 0.4001], ["Sc", 0.2606, 0.0978, 0.5881], ["O", 0.9372, 0.1468, 0.7656], ["Al", 0.1959, 0.0999, 0.3706], ["Al", 0.9739, 0.6745, 0.8003], ["O", 0.1693, 0.1907, 0.5156], ["O", 0.0737, 0.1362, 0.3553], ["O", 0.0933, 0.7265, 0.6445], ["Al", 0.1035, 0.0376, 0.4902], ["O", 0.4033, 0.5633, 0.7595], ["Sc", 0.1327, 0.5328, 0.8094], ["O", 0.9329, 0.2704, 0.6592], ["O", 0.4186, 0.8131, 0.4594], ["O", 0.5874, 0.3198, 0.5761], ["O", 0.2396, 0.5997, 0.8717], ["O", 0.304, 0.995, 0.4858], ["O", 0.3577, 0.6827, 0.6552], ["H", 0.3709, 0.8423, 0.2637], ["H", 0.6458, 0.1285, 0.2329], ["H", 0.0988, 0.705, 0.2658], ["H", 0.03, 0.9987, 0.2445], ["H", 0.6998, 0.545, 0.9079], ["H", 0.3308, 0.6339, 0.8728], ["H", 0.252, 0.7547, 0.8971], ["H", 0.716, 0.4279, 0.9096]]}, "structure_after_r2scan": {"lattice_angstrom": [[12.271, 0.0, 0.0], [-6.135, 10.627, 0.0], [0.0, 0.0, 24.567]], "sites_fractional": [["Mo", 0.1176, 0.5799, 0.0788], ["Te", 0.7862, 0.2475, 0.0036], ["Te", 0.7917, 0.251, 0.1484], ["Mo", 0.2886, 0.9143, 0.0787], ["Te", 0.9554, 0.5816, 0.0036], ["Te", 0.951, 0.58, 0.152], ["Mo", 0.1186, 0.083, 0.076], ["Te", 0.7843, 0.7453, 0.0052], ["Te", 0.7871, 0.7484, 0.1513], ["Mo", 0.2884, 0.4159, 0.0787], ["Te", 0.9517, 0.0796, 0.0021], ["Te", 0.9531, 0.0806, 0.1495], ["Mo", 0.4527, 0.7452, 0.0792], ["Te", 0.1222, 0.4161, 0.0044], ["Te", 0.1182, 0.4123, 0.1511], ["Mo", 0.4483, 0.2418, 0.0794], ["Te", 0.1212, 0.9135, 0.0046], ["Te", 0.1193, 0.9173, 0.1486], ["Mo", 0.6167, 0.5815, 0.0796], ["Te", 0.2873, 0.2493, 0.0044], ["Te", 0.2831, 0.2461, 0.1516], ["Mo", 0.7871, 0.9147, 0.077], ["Te", 0.4529, 0.5814, 0.0046], ["Te", 0.4517, 0.5806, 0.1537], ["Mo", 0.6186, 0.0821, 0.0779], ["Te", 0.2867, 0.7456, 0.0066], ["Te", 0.2855, 0.7458, 0.152], ["Mo", 0.7894, 0.4163, 0.0771], ["Te", 0.4512, 0.0791, 0.0044], ["Te", 0.4525, 0.0794, 0.153], ["Mo", 0.9522, 0.7451, 0.0777], ["Te", 0.6142, 0.4104, 0.0088], ["Te", 0.6197, 0.4124, 0.1512], ["Mo", 0.9547, 0.2463, 0.076], ["Te", 0.6174, 0.9134, 0.0049], ["Te", 0.6214, 0.9153, 0.1507], ["O", 0.7078, 0.9523, 0.4607], ["Al", 0.1131, 0.555, 0.3713], ["Al", 0.5151, 0.3776, 0.7091], ["Sc", 0.6912, 0.6528, 0.6322], ["O", 0.1647, 0.7406, 0.7977], ["O", 0.9339, 0.75, 0.3427], ["O", 0.8476, 0.9148, 0.3755], ["Al", 0.9327, 0.0288, 0.3201], ["O", 0.1043, 0.9624, 0.5499], ["O", 0.2988, 0.1664, 0.3071], ["O", 0.8979, 0.227, 0.4662], ["O", 0.3001, 0.7914, 0.5712], ["Sc", 0.7785, 0.4638, 0.5733], ["O", 0.4032, 0.4178, 0.4863], ["O", 0.5377, 0.1241, 0.7527], ["Al", 0.8288, 0.2477, 0.6129], ["O", 0.1061, 0.9935, 0.4248], ["O", 0.7217, 0.9866, 0.8423], ["O", 0.0627, 0.8617, 0.8373], ["O", 0.5646, 0.5099, 0.8218], ["Al", 0.1591, 0.7403, 0.7194], ["O", 0.5558, 0.9316, 0.6807], ["Al", 0.702, 0.4383, 0.4375], ["O", 0.8386, 0.6084, 0.6231], ["Al", 0.909, 0.3253, 0.4089], ["O", 0.7528, 0.9626, 0.3004], ["Sc", 0.3757, 0.042, 0.3181], ["O", 0.787, 0.7138, 0.6999], ["O", 0.8868, 0.3751, 0.5676], ["Al", 0.4276, 0.9688, 0.7622], ["Al", 0.0505, 0.4591, 0.5535], ["Sc", 0.0163, 0.0489, 0.6812], ["O", 0.7397, 0.4794, 0.3058], ["O", 0.7872, 0.7645, 0.4556], ["Al", 0.056, 0.8536, 0.3], ["O", 0.6327, 0.5561, 0.55], ["Al", 0.8867, 0.5834, 0.3358], ["Sc", 0.3901, 0.5484, 0.3246], ["Al", 0.9455, 0.7303, 0.6686], ["Al", 0.862, 0.0299, 0.8136], ["O", 0.8035, 0.1193, 0.5687], ["Sc", 0.7276, 0.1127, 0.494], ["O", 0.6481, 0.4061, 0.7459], ["O", 0.525, 0.4947, 0.6635], ["O", 0.4847, 0.4436, 0.2813], ["O", 0.2801, 0.6095, 0.3481], ["O", 0.1375, 0.5446, 0.6105], ["Al", 0.6961, 0.7035, 0.517], ["Al", 0.4352, 0.3663, 0.4234], ["Al", 0.342, 0.3219, 0.3038], ["Sc", 0.6971, 0.29, 0.3343], ["O", 0.8189, 0.0379, 0.6872], ["O", 0.2877, 0.8706, 0.8953], ["Sc", 0.4531, 0.7146, 0.5766], ["O", 0.3568, 0.5204, 0.5753], ["O", 0.3658, 0.3211, 0.582], ["Sc", 0.3677, 0.7983, 0.3771], ["O", 0.754, 0.3366, 0.4117], ["Sc", 0.5053, 0.7613, 0.7135], ["O", 0.0906, 0.7718, 0.2529], ["O", 0.1257, 0.0674, 0.7544], ["O", 0.018, 0.1037, 0.8489], ["Al", 0.5846, 0.8514, 0.8279], ["O", 0.4785, 0.8627, 0.7832], ["O", 0.1878, 0.7228, 0.3976], ["O", 0.6815, 0.1593, 0.269], ["O", 0.5914, 0.4582, 0.3912], ["O", 0.9861, 0.3488, 0.8453], ["Sc", 0.4605, 0.1407, 0.4358], ["O", 0.5239, 0.1885, 0.3525], ["O", 0.6372, 0.7602, 0.7763], ["Al", 0.6196, 0.5176, 0.3224], ["O", 0.9879, 0.0756, 0.6007], ["Al", 0.0508, 0.2588, 0.8208], ["O", 0.394, 0.8877, 0.2971], ["O", 0.2058, 0.1098, 0.6579], ["O", 0.2661, 0.4324, 0.6775], ["O", 0.4649, 0.2344, 0.6753], ["Sc", 0.3017, 0.126, 0.7292], ["Al", 0.543, 0.2048, 0.6225], ["Al", 0.2232, 0.5527, 0.6682], ["O", 0.8003, 0.8035, 0.5678], ["O", 0.5643, 0.099, 0.4867], ["O", 0.1845, 0.3817, 0.793], ["O", 0.6327, 0.6691, 0.3221], ["Al", 0.2183, 0.8806, 0.8362], ["O", 0.8062, 0.5082, 0.4968], ["O", 0.1651, 0.5939, 0.7248], ["Al", 0.144, 0.6882, 0.5886], ["O", 0.9773, 0.8841, 0.6491], ["Sc", 0.1912, 0.8807, 0.4249], ["O", 0.5513, 0.793, 0.3822], ["O", 0.9513, 0.0183, 0.4925], ["Sc", 0.9905, 0.1794, 0.5344], ["Sc", 0.4052, 0.9009, 0.6379], ["O", 0.0077, 0.558, 0.3221], ["Al", 0.0454, 0.9872, 0.8125], ["Al", 0.8703, 0.3756, 0.8184], ["O", 0.5994, 0.7574, 0.6354], ["O", 0.2327, 0.3723, 0.2869], ["O", 0.0545, 0.6026, 0.5308], ["Al", 0.7895, 0.1215, 0.298], ["O", 0.8061, 0.2092, 0.3558], ["O", 0.8078, 0.2778, 0.7567], ["O", 0.0044, 0.4917, 0.4323], ["O", 0.3141, 0.0064, 0.7935], ["Sc", 0.4157, 0.9425, 0.5195], ["O", 0.5395, 0.9115, 0.573], ["O", 0.4108, 0.0595, 0.5975], ["O", 0.7164, 0.3525, 0.83], ["O", 0.5471, 0.3319, 0.472], ["O", 0.1832, 0.9511, 0.3414], ["O", 0.6815, 0.2062, 0.6374], ["Al", 0.9577, 0.9227, 0.5814], ["O", 0.0149, 0.7526, 0.4573], ["O", 0.0098, 0.7337, 0.7329], ["Al", 0.685, 0.8241, 0.3418], ["Al", 0.6946, 0.4899, 0.8155], ["O", 0.5101, 0.7128, 0.8653], ["O", 0.3687, 0.3194, 0.7441], ["O", 0.7477, 0.5332, 0.8924], ["O", 0.8194, 0.6535, 0.8041], ["Al", 0.5171, 0.617, 0.8147], ["Al", 0.557, 0.8153, 0.4543], ["Al", 0.8944, 0.7398, 0.4144], ["Al", 0.5132, 0.3945, 0.5341], ["Al", 0.3054, 0.4205, 0.7478], ["Al", 0.2734, 0.3713, 0.5306], ["O", 0.3326, 0.1981, 0.4139], ["O", 0.3125, 0.8823, 0.7083], ["Al", 0.088, 0.2859, 0.3224], ["O", 0.5639, 0.7218, 0.507], ["O", 0.9633, 0.54, 0.8153], ["O", 0.9878, 0.9468, 0.2758], ["O", 0.8871, 0.9093, 0.7872], ["Al", 0.9657, 0.5906, 0.4697], ["Al", 0.6597, 0.2696, 0.7645], ["Sc", 0.6901, 0.957, 0.6272], ["Al", 0.8627, 0.1904, 0.7164], ["Al", 0.3801, 0.4404, 0.6294], ["O", 0.9499, 0.1704, 0.2849], ["O", 0.1215, 0.37, 0.5341], ["O", 0.3761, 0.9708, 0.3912], ["Al", 0.8348, 0.9299, 0.4462], ["O", 0.36, 0.4073, 0.3712], ["O", 0.0548, 0.3774, 0.366], ["Al", 0.7795, 0.7536, 0.7664], ["O", 0.8343, 0.5767, 0.4046], ["Sc", 0.2647, 0.1112, 0.5863], ["O", 0.9409, 0.1634, 0.7699], ["Al", 0.1981, 0.1031, 0.3701], ["Al", 0.9854, 0.694, 0.8023], ["O", 0.1796, 0.1984, 0.5182], ["O", 0.0812, 0.1454, 0.353], ["O", 0.0994, 0.7379, 0.6459], ["Al", 0.1107, 0.0461, 0.4898], ["O", 0.4094, 0.581, 0.7602], ["Sc", 0.1431, 0.5509, 0.8108], ["O", 0.9424, 0.2846, 0.6616], ["O", 0.4213, 0.823, 0.4622], ["O", 0.5931, 0.3339, 0.5775], ["O", 0.2517, 0.614, 0.8724], ["O", 0.3071, 0.0052, 0.4861], ["O", 0.3669, 0.6979, 0.6558], ["H", 0.3599, 0.8378, 0.2646], ["H", 0.6299, 0.1224, 0.2373], ["H", 0.0826, 0.6946, 0.2684], ["H", 0.0087, 0.9818, 0.2394], ["H", 0.7416, 0.6057, 0.9037], ["H", 0.3433, 0.6504, 0.8745], ["H", 0.2827, 0.7889, 0.8957], ["H", 0.6956, 0.4664, 0.9181]]}, "definitions": "The barrier for holes is the channel's valence edge less the insulator's, and that for electrons is the insulator's conduction edge less the channel's. By our own rule, the glass's valence edge passes over one filled level for every 20 anions, which in oxides usually puts it 0.2 to 0.7 eV under the highest, and with nitrogen can put it further. Its conduction edge passes over up to as many empty levels that are spread over fewer than ten atoms.", "run_times": ["r²SCAN and HSE06 on the channel in our DFT code, 2 runs (3 to 12 atoms): 17 to 235 s each on 16 vCPUs (AMD EPYC, Intel Xeon).", "melt, quench and vibrations of the glass with PET-MAD, 6 runs (115 atoms): 1,125 to 2,298 s each on 4 vCPUs (AMD EPYC, Intel Xeon).", "r²SCAN relaxation of the glass in our DFT code, 6 runs (115 atoms): 76 to 217 s each on 16 vCPUs (AMD EPYC, Intel Xeon).", "levels of the glass in our DFT code, once with HSE06 and twice with dielectric-dependent PBE0, 6 runs (115 atoms): 185 to 466 s each on 16 vCPUs (AMD EPYC, Intel Xeon).", "melt and quench of the film with PET-MAD, 16 runs (172 atoms): 2,615 to 3,579 s each on 4 vCPUs (AMD EPYC).", "relaxation of the sheet on the film with PET-MAD and D3, 16 runs (208 atoms): 387 to 1,013 s each on 4 vCPUs (AMD EPYC, Intel Xeon).", "r²SCAN+rVV10 relaxation of the stack in our DFT code, 16 runs (208 atoms): 104 to 449 s each on 16 vCPUs (AMD EPYC, Intel Xeon)."]}